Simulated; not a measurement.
{"formula": "Mg5Pd2ZnIn2", "space_group": "P4/mbm", "property": "plasma frequency and Fermi velocity", "method": {"name": "r²SCAN", "program": "The DFT code and BoltzTraP2 26.3.1", "known_error": "In our tests on 28 metals, its plasma frequencies missed the measured ones by 13% in the median and were mostly too high, most of all in the magnets Fe and FeSn, at 1.7 and 2.6 times the measured."}, "notes": ["BoltzTraP2 interpolated the bands from 2420 irreducible k-points. The sums over the Fermi surface are at 300 K, without spin–orbit coupling. The plasma frequency is Drude's, unscreened. All electrons are taken to have one mean free path λ, which isn't calculated. Correlations that make electrons heavier are left out."], "values": {"plasma_frequency_eV": 5.6, "rms_fermi_velocity_1e5_m_per_s": 8.92, "resistivity_times_mean_free_path_1e-16_ohm_m2": 15.3, "lowest_plasma_frequency_eV": 4.12, "highest_plasma_frequency_eV": 7.74, "resistivity_times_mean_free_path_along_best_axis_1e-16_ohm_m2": 8.92, "resistivity_times_mean_free_path_along_worst_axis_1e-16_ohm_m2": 23.8}, "structure": {"cell": {"a": 9.739, "c": 4.119}, "sites": [["Mg", "2c", 0, 0.5, 0.5], ["Mg", "8j", 0.0774, 0.2031, 0.5], ["Pd", "4g", 0.379, 0.879, 0], ["Zn", "2a", 0, 0, 0], ["In", "4g", 0.173, 0.673, 0]], "relaxed_in": "r²SCAN", "starting_structure": "a calculated one from the Alexandria database"}, "ground_state": {"method": "r²SCAN", "program": "dft", "energy_above_hull_meV_per_atom": 105, "magnetic_order": "none"}, "notes_on_the_results": {"notes": ["The plasma frequency is 4.12 eV in the ab plane and 7.74 along c, with a root mean square of 5.60. On their own k-mesh, these sums have 0.29 states per eV and atom at the Fermi level.", "The resistivity times λ is 23.8 × 10⁻¹⁶ Ω m² in the ab plane and 8.92 along c, with a harmonic mean of 15.3."]}, "run_times": {"this_property": ["r²SCAN single point with band energies, 13 runs (20 atoms, 108 k-points): from 6 s (bands at 33 k-points) to 2.2 min (bands at 320 k-points) on 16 vCPUs, summing to 8.1 min.", "BoltzTraP2, band interpolation and Boltzmann transport, 6 runs (20 atoms, 13 bands): from 9 s (33 irreducible k-points) to 77 s (2,420 irreducible k-points) on 4 vCPUs (AMD EPYC), summing to 2.3 min.", "Together these used 2.3 vCPU-hours."]}}